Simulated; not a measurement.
{"formula": "NaLi2BeF6", "space_group": "C2/c", "property": "relaxed structure and formation energy", "method": {"name": "r²SCAN", "program": "dft", "known_error": "On oxides and halides in our tests, it missed measured formation enthalpies by 0.07 eV per atom and volumes by 1% on average. Its competing phases and elements may have used any of our builds. Put on one zero, their energies agreed within 0.13 meV per atom in nine of ten, but about one magnetic run in fifty ended in another state."}, "notes": ["The hull is built from a list of measured and predicted phases of these elements, in the same method. Most of those were relaxed by a learned potential and then loosely by DFT, which in a few left the potential's cell as it was.", "A label such as F1 counts that element's sites, in the structure's order.", "The formation energy is relative to bcc Na, bcc Li, hcp Be and F₂ molecules.", "Our list of phases has no other structure of this formula, so none was compared.", "Where the moments lie on non-metals, the gap in r²SCAN can be far narrower than a hybrid functional's.", "r²SCAN can choose the wrong magnetic order, or give one to a crystal that really has none."], "caution": "Some of these results are doubtful; see the notes after them.", "structure": {"cell": {"a": 9.144, "b": 10.626, "c": 5.657, "beta": 117.67}, "sites": [["Na", "4e", 0, 0.1098, 0.25], ["Li", "8f", 0.1446, 0.4026, 0.1192], ["Be", "4e", 0, 0.8347, 0.25], ["F", "8f", 0.0829, 0.242, 1.0092], ["F", "8f", 0.1061, 0.4478, 0.4097], ["F", "8f", 0.1265, 0.077, 0.7168]], "relaxed_in": "r²SCAN", "before_relaxation": {"source": "a calculated one from the Alexandria database", "space_group": "C2/c", "cell": {"a": 9.647, "b": 9.984, "c": 5.98, "beta": 117.25}, "sites": [["Na", "4e", 0, 0.1297, 0.25], ["Li", "8f", 0.1607, 0.4109, 0.1147], ["Be", "4e", 0, 0.8382, 0.25], ["F", "8f", 0.0821, 0.244, 0.9958], ["F", "8f", 0.1098, 0.4418, 0.3848], ["F", "8f", 0.1219, 0.0691, 0.7168]]}}, "values": {"formation_energy_eV_per_atom": -2.892, "energy_above_hull_meV_per_atom": 53, "cohesive_energy_eV_per_atom": 4.22, "band_gap_eV": 2.13, "gap_is_direct": false, "least_direct_gap_eV": 2.15, "density_g_per_cm3": 2.18, "volume_Å3_per_atom": 12.17, "magnetic_order": "ferromagnetic", "kind_of_order_is_decided_in_this_method": false, "net_moment_μB_per_formula_unit": 1.0, "dimensions_of_bonding": 3, "is_polar": false, "nearest_neighbours_Å": {"Be–F": 1.54, "Li–F": 1.81, "Na–F": 2.32}, "neighbours": {"Na": "6 F (2 at 2.32, 2 at 2.35 and 2 at 2.37 Å)", "Li": "5 F (4 at 1.81 to 1.91 and 1 at 2.27 Å)", "Be": "4 F (2 at 1.54 and 2 at 1.57 Å) [BeF₄ tetrahedron, angles 106 to 116°]", "F1": "1 Be at 1.54 Å, 1 Li at 1.81 Å and 1 Na at 2.32 Å", "F2": "3 Li (1 at 1.90, 1 at 1.91 and 1 at 2.27 Å, the nearest two 134° apart)", "F3": "1 Be at 1.57 Å, 1 Li at 1.87 Å and 2 Na at 2.35 and 2.37 Å"}, "shortest_distances_of_other_pairs_Å": {"Na–Be": 2.89, "Li–Be": 3.06, "Li–Li": 3.13, "Na–Li": 3.54, "Na–Na": 3.67}, "lowest_mixture_of_other_formulas": [{"formula": "NaLiBeF4", "space_group": "Pnma", "share_of_atoms": 0.7, "formation_energy_eV_per_atom": -3.295, "structure_is_from": "the Materials Project"}, {"formula": "LiF", "space_group": "Fm-3m", "share_of_atoms": 0.2, "formation_energy_eV_per_atom": -3.171, "structure_is_from": "the Materials Project"}, {"formula": "F2", "space_group": "C2/c", "share_of_atoms": 0.1, "formation_energy_eV_per_atom": -0.048, "structure_is_from": "the Materials Project"}], "energy_above_that_mixture_meV_per_atom": 53}, "notes_on_the_results": {"notes": ["DFT reaches this structure both by itself and after a learned potential has taken the relaxation's first steps. No distortion of lower symmetry was looked for, except any that an order of spins or orbitals brings, so the crystal may be unstable against one.", "The lowest orders that were compared lie within 1 meV per magnetic atom of each other, so in this method the crystal would order only below about 10 K, if at all, unless other pairs of spins couple more strongly.", "Through its 6 F, Na shares edges with 2 Na and 3 Be, and corners with 6 Li. Through its 5 F, Li shares edges with 2 Li, and corners with 3 Na, 2 Li (Li–F–Li 134°) and 2 Be. Through its 4 F, Be shares edges with 3 Na, and corners with 4 Li.", "The magnetic order is undecided, since the lowest states are too close to rank with confidence.", "The band gap is indirect, from a point near k = (0.21, 1, −0.22) to Γ. Both edges of the gap belong to the minority spin. The least direct gap within one spin lies at a point near k = (0.18, 1, −0.2). Here k is in the reciprocal axes of the conventional cell."]}, "run_times": {"relaxation_and_ground_state": ["The learned potential PET-MAD, first guess at the structure, which DFT may not use (20 atoms): 13 s on 4 vCPUs (AMD EPYC).", "r²SCAN single point, 8 runs (20 atoms): from 7 s (24 k-points, light settings) to 15 s (36 k-points, spin-polarised) on 4 vCPUs (Intel Xeon), summing to 98 s.", "r²SCAN single point, 10 runs (spin-polarised): from 7 s (40 atoms, 12 k-points, light settings) to 21 s (20 atoms, 168 k-points) on 16 vCPUs (Intel Xeon), summing to 2.0 min.", "r²SCAN relaxation, 3 runs (20 atoms, spin-polarised): from 7 s (24 k-points, 2 steps) to 16 s (36 k-points, 8 steps) on 16 vCPUs, summing to 36 s.", "r²SCAN single point, 3 runs (20 atoms, 24 k-points, spin-polarised, light settings): 29 to 33 s each on 4 vCPUs (Intel Xeon), summing to 92 s.", "r²SCAN single point with band energies, 2 runs (20 atoms, 168 k-points, spin-polarised): 11 s (bands at 23 k-points) and 41 s (bands at 108 k-points) on 16 vCPUs (Intel Xeon).", "Together these used 69 vCPU-minutes."]}}